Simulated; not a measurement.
{"formula": "SrHf2S4", "space_group": "Cmcm", "property": "electric field gradients and quadrupole couplings", "method": {"name": "r²SCAN", "program": "dft", "known_error": "In our tests on 74 crystals, 83 quadrupole couplings of various elements lay typically 10% from the measured ones, and within 25% four times in five, though small ones can be far off."}, "notes": ["The gradients are for atoms at rest. Vzz is the tensor's principal value of largest size. A coupling is the size of eQVzz/h, for the isotope's tabulated quadrupole moment Q (Stone, IAEA, INDC(NDS)-0833, 2021). A site's number counts its element's sites in the structure's order.", "Spin–orbit coupling is left out, which can move the gradients at and beside Hf. In our tests it moved some heavy elements' by next to nothing, and Bi's in Bi₂Se₃ by over half."], "caution": "Some of these results are doubtful; see the notes after them.", "values": {"sites": {"Sr": {"Vzz_1e21_V_per_m2": 4.89, "asymmetry": 0.3, "isotope": "87Sr", "quadrupole_coupling_size_MHz": 36.1, "highest_NQR_line_MHz": 5.97}, "Hf": {"Vzz_1e21_V_per_m2": -8.04, "asymmetry": 0.78, "isotope": "177Hf", "quadrupole_coupling_size_MHz": 656, "highest_NQR_line_MHz": 131}, "S1": {"Vzz_1e21_V_per_m2": 1.12, "asymmetry": 0.66, "Vzz_axis": "along a", "isotope": "33S", "quadrupole_coupling_size_MHz": 1.88, "highest_NQR_line_MHz": 1.01}, "S2": {"Vzz_1e21_V_per_m2": -2.09, "asymmetry": 0.74, "Vzz_axis": "along a", "isotope": "33S", "quadrupole_coupling_size_MHz": 3.51, "highest_NQR_line_MHz": 1.91}, "S3": {"Vzz_1e21_V_per_m2": -2.47, "asymmetry": 0.27, "Vzz_axis": "along c", "isotope": "33S", "quadrupole_coupling_size_MHz": 4.15, "highest_NQR_line_MHz": 2.1}}}, "structure": {"cell": {"a": 3.807, "b": 12.164, "c": 12.792}, "sites": [["Sr", "4c", 0, 0.1184, 0.25], ["Hf", "8f", 0, 0.3788, 0.0605], ["S", "4a", 0, 0, 0], ["S", "4c", 0, 0.4348, 0.25], ["S", "8f", 0, 0.2648, 0.609]], "relaxed_in": "r²SCAN", "starting_structure": "a calculated one from the Alexandria database"}, "ground_state": {"method": "r²SCAN", "program": "dft", "energy_above_hull_meV_per_atom": 79, "magnetic_order": "none"}, "notes_on_the_results": {"notes": ["By Löwdin's projections, S1's p orbital along the axis of Vzz holds 1.51 electrons, and the two across it 1.55 each on average; S2's p orbital along the axis of Vzz holds 1.62 electrons, and the two across it 1.56 each on average; S3's p orbital along the axis of Vzz holds 1.60 electrons, and the two across it 1.57 each on average. These counts move charge from anions to cations, so they compare only between sites with like neighbours, and to about 0.03 electron. In our tests an imbalance of under 0.2 electron followed the gradient poorly.", "At Sr and Hf, a coarser mesh of k-points may change the gradient by up to a quarter, or by 0.04 × 10²¹ V/m² where it is small."]}, "run_times": {"this_property": ["r²SCAN single point with electric field gradients, 2 runs (14 atoms): 8 s (324 k-points) and 18 s (648 k-points) on 16 vCPUs (AMD EPYC).", "r²SCAN single point (14 atoms, 324 k-points): 18 s on 16 vCPUs (AMD EPYC).", "Together these used 12 vCPU-minutes."]}}